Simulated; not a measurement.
{"formula": "K4GeO3(NH2)2", "space_group": "P2_1/c", "property": "band gap", "method": {"name": "HSE06, without phonons or spin–orbit coupling, but for the values that name the coupling", "program": "dft", "known_error": "In our tests on crystals other than halides to which it gave 4 to 6 eV, HSE06 missed 14 measured band gaps by 0.4 eV on average, nearly always too narrow, and 28 edges of absorption by as much, either way."}, "notes": ["Coordinates of k are in the reciprocal axes of the conventional cell."], "values": {"band_gap_eV": 4.03, "gap_type": "direct", "valence_top_at": "Γ", "conduction_bottom_at": "Γ", "least_direct_gap_eV": 4.03, "band_gap_with_spin_orbit_eV": 4.03}, "structure": {"cell": {"a": 10.868, "b": 6.426, "c": 12.182, "beta": 105.73}, "sites": [["K", "4e", 0.0136, 0.1211, 0.3527], ["K", "4e", 0.1353, 0.1053, 0.1134], ["K", "4e", 0.3031, 0.6154, 0.1753], ["K", "4e", 0.352, 0.1858, 0.3995], ["Ge", "4e", 0.1981, 0.6936, 0.3999], ["O", "4e", 0.1072, 0.7334, 0.9925], ["O", "4e", 0.1565, 0.0516, 0.838], ["O", "4e", 0.1977, 0.6196, 0.7955], ["N", "4e", 0.3726, 0.6888, 0.492], ["N", "4e", 0.3991, 0.2261, 0.1644], ["H", "4e", 0.388, 0.554, 0.5389], ["H", "4e", 0.435, 0.0831, 0.1937], ["H", "4e", 0.4309, 0.678, 0.4391], ["H", "4e", 0.4807, 0.1879, 0.6736]], "relaxed_in": "r²SCAN", "starting_structure": "a calculated one from the Materials Project"}, "ground_state": {"method": "r²SCAN", "program": "dft", "energy_above_hull_meV_per_atom": 1, "band_gap_eV": 3.15, "magnetic_order": "none"}, "notes_on_the_results": {"notes": ["The valence bands are as high at the zone-boundary point k = (0.5, 0.5, 0), to within 0.01 eV.", "Spin–orbit coupling doesn't change the gap in r²SCAN on this structure, and so is taken not to change HSE06's."]}, "run_times": {"this_property": ["HSE06 single point with band energies (56 atoms, 9 k-points, bands at 7 k-points): 31 s on 32 vCPUs (AMD EPYC).", "r²SCAN+SOC single point with band energies (56 atoms, 12 k-points, with a search for the band edges over many further k-points): 46 s on 16 vCPUs (AMD EPYC).", "Together these used 29 vCPU-minutes.", "Of these, the runs added for a study of the band edges with spin–orbit coupling (methods run: r²SCAN+SOC) used 12 vCPU-minutes.", "A calculation may also rest on runs that weren't added for it."]}}